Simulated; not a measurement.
{"formula": "TlAlGeS3", "space_group": "P2_1/m", "property": "effective masses", "method": {"name": "r²SCAN without spin–orbit coupling or phonons, as the bare bands' conductivity masses, averaged over each edge's carriers at 300 K", "program": "The DFT code and BoltzTraP2 26.3.1", "known_error": "Without spin–orbit coupling, masses in compounds of Tl, Pb, Bi, Po or At can be far off, and in our tests on two lead chalcogenides were about four times the measured ones or more."}, "notes": ["A carrier's mass is the harmonic mean over directions.", "The distance to the next band is the least at one k-point, among the states within 0.1 eV of the edge.", "Spin–orbit coupling on its heavy atoms can change the masses markedly.", "Coordinates of k are in the reciprocal axes of the conventional cell.", "The remaining notes are on the crystal's structure and ground state.", "With spin–orbit coupling a gap in r²SCAN is usually too narrow, so it needn't be nearer the real one than the gap without."], "caution": "The crystal's structure or ground state is in some doubt; see the notes after the results.", "values": {"electron_mass_mₑ": 0.55, "electron_masses_by_direction_mₑ": {"along b": 0.31, "normal to the ab plane": 0.87, "along a": 0.92}, "electron_density_of_states_mass_mₑ": 1.5, "effective_density_of_conduction_states_at_300_K_per_cm3": 4.6e+19, "conduction_bottom_at": "near k = (0, 0.48, 0.5)", "distance_to_the_next_conduction_band_eV": 0.0, "hole_mass_mₑ": 0.55, "hole_masses_by_direction_mₑ": {"along b": 0.39, "at 7° from a": 0.4, "at 7° from the normal to the ab plane": 2.3}, "hole_density_of_states_mass_mₑ": 1.0, "effective_density_of_valence_states_at_300_K_per_cm3": 2.6e+19, "valence_top_at": "near k = (0.5, 0.1, −0.5)", "distance_to_the_next_valence_band_eV": 1.11}, "structure": {"cell": {"a": 8.073, "b": 3.593, "c": 10.081, "beta": 110.19}, "sites": [["Tl", "2e", 0.2228, 0.25, 0.2556], ["Al", "2e", 0.6257, 0.25, 0.1481], ["Ge", "2e", 0.1456, 0.25, 0.5592], ["S", "2e", 0.152, 0.25, 0.7917], ["S", "2e", 0.5937, 0.25, 0.9055], ["S", "2e", 0.6422, 0.25, 0.3962]], "relaxed_in": "r²SCAN", "starting_structure": "a calculated one from the Open Quantum Materials Database"}, "ground_state": {"method": "r²SCAN", "program": "dft", "energy_above_hull_meV_per_atom": 59, "magnetic_order": "none"}, "notes_on_the_results": {"notes": ["The remaining notes are on the crystal's structure and ground state.", "Without spin–orbit coupling, a narrow gap in r²SCAN of a compound of Sb, Te, Hg or Tl can be too wide as well as too narrow."]}, "run_times": {"this_property": ["r²SCAN single point with band energies, 6 runs (12 atoms, 40 k-points): from 6 s (bands at 243 k-points) to 16 s (bands at 276 k-points) on 16 vCPUs, summing to 69 s.", "BoltzTraP2, band interpolation and Boltzmann transport (12 atoms, 3 bands, 712 irreducible k-points): 23 s on 4 vCPUs (Intel Xeon).", "Together these used 20 vCPU-minutes."]}}